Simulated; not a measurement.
{"film": "amorphous SiOCN with 11% H", "guest": "Au", "method": "Plane-wave PAW DFT in our DFT code, at Γ, in fixed periodic cells with one added atom of the guest. Many starts were proposed by a learned potential, and r²SCAN found every structure here, with a cutoff of 330 eV, coarse grids and a held total spin. Energies are single points at those structures, with a free spin and the program's search for lower electronic states, in r²SCAN, r²SCAN+rVV10 and PBEsol at 570 eV, and in HSE06 and DD-PBE0 at 510 eV. (The cutoffs are smooth, and the program's warnings quote their upper ends, 10% higher.) Another method may prefer another site, spin or path than r²SCAN's. DD-PBE0 is PBE0 with 1/ε∞ of exact exchange, here 0.36. A full shell with a wide gap was tested for a magnetic state only in r²SCAN. There is no spin–orbit coupling, and no thermal or zero-point term. A cell's highest filled and lowest empty Kohn–Sham levels are given where they lie at the guest, shifted for its images, which can put them outside the gap.", "cells": "The film is modelled by 5 periodic cells, with no surface, which were chosen from 12 for a low energy and a wide gap. Each was built from chosen groups, with no dangling bond, by Wooten, Winer and Weaire's bond switching on our own rough springs, at a chosen 2.25 g/cm³, so its chemistry is assumed, and a deposited film has more defects. The learned potential PET-MAD-S 1.6 then relaxed each, with or without a brief anneal, and kept whichever of 40 or more local disturbances lowered it, and r²SCAN+rVV10 relaxed it to zero stress. This record uses 3 of them.", "check_against_measurements": "We found no measured energy of solution or charge level to check these against. Ten ions' bonds in silica, two silicate glasses and As₂Se₃ were a mean of 3.7% from those in X-ray absorption, and mostly too long, which missed our mark of 3%. The measured ions have compensating charges nearby, which these lack, and six are in a glass of another composition.", "known_errors": "Cells scatter by a median 0.14 eV, and in 10 trials another seed's first search moved the stablest energy by a mean of 0.15 eV (each about 6% of a typical one), and at worst by 0.65 eV. In cells four times as large, 9 energies at charge +1 moved by a mean of 0.02 eV (about 1%), 16 at +2 by 0.10 eV (2%), and 10 at higher charges by 0.25 eV (5%), and at worst by 0.53 eV. About a tenth of charged sites have a potential that is centred away from the guest, and can be further off. VASP's r²SCAN, at the same structures, differed from 21 energies of solution by a mean of 0.04 eV (1.5%). A search twice as hard found a site over 0.1 eV lower for 16 of 81 charges, and ended that much higher for 3. Real films have rarer and deeper sites, and other defects, than a few small cells do, and their density may differ.", "film_alone": {"atoms_in_a_cell": {"Si": 40, "O": 40, "N": 18, "C": 10, "H": 14}, "density_g_per_cm3": 2.35, "r²SCAN_permittivity_at_Γ_as_a_median_of_three_cells": {"static": 4.79, "optical": 2.75}, "gap_at_Γ_eV": {"r²SCAN": 4.75, "r²SCAN+rVV10": 4.66, "PBEsol": 4.15, "HSE06": 5.63, "DD-PBE0": 7.36}}, "definitions": "An energy of solution is that of moving one atom from its own crystal (fcc Au, relaxed in each semilocal method on a dense mesh), or from the vacuum, to the lowest site found in a cell. Any electrons go to or from the middle of that method's gap. A real contact sets another Fermi level, and each eV higher adds the charge × 1 eV, so a negative energy needn't mean that the metal dissolves. A charge is the whole cell's, and needn't be the guest's oxidation state. Its images are corrected by Kumagai and Oba's scheme. Charges from −1 to +3 were tried. A learned potential relaxed over 100 starts in a cell, in its voids and its bonds, and at each charge r²SCAN relaxed the lowest few and some others. In cell 1 r²SCAN also started from low sites found there for Cr. In cell 2 r²SCAN also started from low sites found there for Ag. The guest replaces no atom, so a slow reaction with the film could end lower. A charge has values only if r²SCAN leaves no loose electron, hole or spin in the film in at least half of the cells, though the film's own bonds may take up or give a pair of electrons. A level under 0 or over the gap lies in a band. Two of the film's atoms count as bonded up to 0.33 Å over their covalent radii's sum, unless both are Si, Ge, B or P and they share two or more N, O or C neighbours. A bond is listed as broken or made only if their distance also changes by over 0.5 Å, and a metal's contacts with metals, Si or Ge aren't listed.", "stablest_charge_at_mid-gap": {"r²SCAN": "−1", "r²SCAN+rVV10": "−1", "PBEsol": "−1", "HSE06": "−1", "DD-PBE0": "−1"}, "its_mean_energy_of_solution_eV": {"from_its_crystal": {"r²SCAN": 1.64, "r²SCAN+rVV10": 1.69, "PBEsol": 1.89}, "from_the_free_atom": {"r²SCAN": -1.79, "r²SCAN+rVV10": -2.13, "PBEsol": -1.84, "HSE06": -0.91, "DD-PBE0": -0.76}}, "references'_moments_μB": {"the_free_atom": 1.0}, "mean_charge_levels_over_the_valence_edge_eV": {"r²SCAN": {"+3/+1": -0.54, "+1/−1": 2.01}, "r²SCAN+rVV10": {"+3/+1": -0.53, "+1/−1": 2.01}, "PBEsol": {"+3/+1": -0.64, "+1/−1": 1.85}, "HSE06": {"+3/+1": 0.0, "+1/−1": 2.69}, "DD-PBE0": {"+3/+1": 0.91, "+1/−1": 3.67}}, "methods_agree_on": {"the_stablest_charge": true, "the_sign_from_its_crystal": true, "the_sign_from_the_free_atom": true}, "by_charge": {"−1": {"mean_from_its_crystal_eV": {"r²SCAN": 1.64, "r²SCAN+rVV10": 1.69, "PBEsol": 1.89}, "mean_from_the_free_atom_eV": {"r²SCAN": -1.79, "r²SCAN+rVV10": -2.13, "PBEsol": -1.84, "HSE06": -0.91, "DD-PBE0": -0.76}, "r²SCAN_lowest_sites": {"cell 1": {"from_its_crystal_eV": 2.03, "charge_correction_in_that_eV": 0.38, "film's_bonds_changed": {"broken": {"N–H": 1}}, "neighbours_Å": "H 1.56, N 2.13", "guest's_Bader_charge_e": -0.0, "cell's_moment_μB": 0, "highest_filled_level": {"over_the_film's_valence_edge_eV": 1.84, "share_on_the_guest": 0.63}, "atoms_within_3.6_Å_of_the_guest_xyz": "H -0.09 -1.25 -0.93; N 0.08 1.74 1.23; H 1.73 2.05 -0.48; H -0.65 -0.37 2.92; O -2.71 0.20 1.40; Si -0.89 2.89 0.49; H 0.77 -2.25 1.97; O 2.49 -2.01 -0.09; N 2.45 1.85 -1.17; Si 0.43 1.63 2.88; O -2.45 2.37 0.17; O 0.42 1.60 -3.15"}, "cell 2": {"from_its_crystal_eV": 2.08, "charge_correction_in_that_eV": 0.4, "film's_bonds_changed": {"broken": {"N–H": 1}}, "neighbours_Å": "H 1.57, N 2.14", "guest's_Bader_charge_e": -0.02, "cell's_moment_μB": 0, "highest_filled_level": {"over_the_film's_valence_edge_eV": 1.24, "share_on_the_guest": 0.52}, "atoms_within_3.6_Å_of_the_guest_xyz": "H 0.02 1.57 -0.07; N -0.11 -2.14 0.02; H 1.60 0.60 1.56; H 1.88 1.08 -1.17; Si -1.09 -2.37 -1.29; N 1.67 0.51 2.58; N -0.43 -1.57 -2.73; O 1.00 -2.16 2.40; Si 0.54 -3.14 1.21; N 2.71 1.08 -1.76; O -2.64 -1.86 -1.35; H 2.77 -1.51 -1.62"}, "cell 3": {"from_its_crystal_eV": 0.81, "charge_correction_in_that_eV": 0.41, "film's_bonds_changed": {"broken": {"Si–C": 1}}, "neighbours_Å": "C 2.10, Si 2.27", "guest's_Bader_charge_e": -0.44, "cell's_moment_μB": 0, "highest_filled_level": {"over_the_film's_valence_edge_eV": 2.33, "share_on_the_guest": 0.18}, "atoms_within_3.6_Å_of_the_guest_xyz": "C 0.05 -1.21 -1.72; Si -0.30 1.62 1.56; H 0.19 -2.27 -1.48; H -0.86 -1.13 -2.32; O -2.08 1.71 -1.13; Si 1.52 -0.67 -2.59; O 2.82 -0.70 -1.57; O -1.82 2.37 1.43; O 0.42 3.09 1.17; O -0.17 1.13 3.18"}}}, "0": {"mean_from_its_crystal_eV": {"r²SCAN": 2.04, "r²SCAN+rVV10": 2.07, "PBEsol": 2.3}, "mean_from_the_free_atom_eV": {"r²SCAN": -1.38, "r²SCAN+rVV10": -1.75, "PBEsol": -1.43, "HSE06": -0.74, "DD-PBE0": -0.7}, "r²SCAN_lowest_sites": {"cell 1": {"from_its_crystal_eV": 2.47, "film's_bonds_changed": {"broken": {"Si–C": 1}}, "neighbours_Å": "C 2.10, Si 2.30", "guest's_Bader_charge_e": -0.42, "cell's_moment_μB": 1.0, "guest's_Hirshfeld_moment_μB": 0.38, "highest_filled_level": {"over_the_film's_valence_edge_eV": 1.95, "share_on_the_guest": 0.35}, "lowest_empty_level": {"over_the_film's_valence_edge_eV": 3.09, "share_on_the_guest": 0.35}, "atoms_within_3.6_Å_of_the_guest_xyz": "C 1.56 0.24 1.38; Si 0.46 1.18 -1.92; H 2.45 -0.11 0.85; H 1.39 -0.38 2.26; O 2.09 -1.49 -1.64; H -1.04 -1.98 2.12; O 0.20 0.15 -3.18; Si 1.64 1.99 1.90; O -1.29 2.82 0.81; O -2.33 -2.17 -0.55; O 2.03 1.66 -2.12; C -0.36 2.84 -1.82; H -2.06 -0.67 2.72; N 0.06 -3.40 -0.75; Si -0.18 3.58 -0.09; C -2.07 -1.72 2.39"}, "cell 2": {"from_its_crystal_eV": 2.66, "film's_bonds_changed": "none", "neighbours_Å": "H 2.24, N 2.33", "guest's_Bader_charge_e": -0.1, "cell's_moment_μB": 1.0, "guest's_Hirshfeld_moment_μB": 0.66, "highest_filled_level": {"over_the_film's_valence_edge_eV": 1.19, "share_on_the_guest": 0.56}, "lowest_empty_level": {"over_the_film's_valence_edge_eV": 2.56, "share_on_the_guest": 0.56}, "atoms_within_3.6_Å_of_the_guest_xyz": "H -0.18 -2.21 -0.35; H 1.52 0.17 -1.69; N 1.21 -0.42 1.94; H 2.07 0.09 1.75; Si 0.12 0.53 2.93; O -1.30 -0.23 2.87; N -0.49 -3.18 -0.52; N 2.35 0.12 -2.30; N -0.09 2.23 2.70; O 3.04 1.70 -0.34"}, "cell 3": {"from_its_crystal_eV": 1.0, "film's_bonds_changed": {"broken": {"Si–C": 1}}, "neighbours_Å": "C 2.11, Si 2.30", "guest's_Bader_charge_e": -0.43, "cell's_moment_μB": 1.0, "guest's_Hirshfeld_moment_μB": 0.31, "highest_filled_level": {"over_the_film's_valence_edge_eV": 1.11, "share_on_the_guest": 0.3}, "lowest_empty_level": {"over_the_film's_valence_edge_eV": 2.33, "share_on_the_guest": 0.3}, "atoms_within_3.6_Å_of_the_guest_xyz": "C -0.44 -0.93 -1.84; Si -0.73 1.69 1.37; H -0.62 -1.98 -1.59; H -1.34 -0.51 -2.29; O 2.36 -0.71 -1.80; Si 1.08 -0.64 -2.81; O -0.62 1.07 2.91; O -0.04 3.11 0.92; O -2.50 1.60 -1.39; O -2.25 2.26 1.12"}}}, "+1": {"mean_from_its_crystal_eV": {"r²SCAN": 2.37, "r²SCAN+rVV10": 2.33, "PBEsol": 2.34}, "mean_from_the_free_atom_eV": {"r²SCAN": -1.06, "r²SCAN+rVV10": -1.49, "PBEsol": -1.4, "HSE06": -0.66, "DD-PBE0": -0.74}, "r²SCAN_lowest_sites": {"cell 1": {"from_its_crystal_eV": 2.91, "charge_correction_in_that_eV": 0.3, "film's_bonds_changed": {"broken": {"Si–C": 1}}, "neighbours_Å": "C 2.05, N 2.30, Si 2.35", "guest's_Bader_charge_e": 0.01, "cell's_moment_μB": 0, "lowest_empty_level": {"over_the_film's_valence_edge_eV": 2.94, "share_on_the_guest": 0.28}, "atoms_within_3.6_Å_of_the_guest_xyz": "C 1.19 0.99 1.35; N -1.58 -1.17 -1.20; Si 1.91 0.79 -1.14; H 0.82 2.00 1.44; H 2.24 1.07 1.11; O -2.36 -0.60 1.24; O -1.17 1.07 -2.44; O 0.44 -1.41 2.61; Si -2.34 -1.87 0.21; O 1.43 0.54 -2.64; Si 1.09 0.05 2.93; O 3.00 -0.34 -0.81; Si -2.48 0.15 -2.08; O -2.63 1.97 0.72; N -1.34 -3.04 0.84; Si 0.01 0.40 -3.43; O 2.44 2.32 -0.92; Si -3.40 0.55 0.77; Si -1.11 -2.41 -2.34"}, "cell 2": {"from_its_crystal_eV": 2.68, "charge_correction_in_that_eV": 0.28, "film's_bonds_changed": "none", "neighbours_Å": "N 2.12, N 2.19", "guest's_Bader_charge_e": 0.38, "cell's_moment_μB": 0, "lowest_empty_level": {"over_the_film's_valence_edge_eV": 3.03, "share_on_the_guest": 0.37}, "atoms_within_3.6_Å_of_the_guest_xyz": "N -0.24 -0.10 2.10; N 0.55 0.67 -2.01; H -0.19 1.38 -1.99; H 0.63 0.40 2.33; H -1.69 -1.89 -0.19; O 1.58 2.23 -0.21; H 0.86 -2.14 -1.93; Si 2.06 1.60 -1.60; Si -0.01 -1.78 2.75; O -0.97 -2.73 1.95; Si -1.44 0.83 3.08; N -2.06 -2.83 -0.33; O 1.02 2.51 2.34"}, "cell 3": {"from_its_crystal_eV": 1.52, "charge_correction_in_that_eV": 0.28, "film's_bonds_changed": {"broken": {"Si–C": 1}}, "neighbours_Å": "C 2.07, Si 2.38, N 2.39", "guest's_Bader_charge_e": -0.05, "cell's_moment_μB": 0, "lowest_empty_level": {"over_the_film's_valence_edge_eV": 2.26, "share_on_the_guest": 0.3}, "atoms_within_3.6_Å_of_the_guest_xyz": "C -1.18 -0.52 -1.62; Si -1.67 1.41 0.95; N 1.64 0.15 1.73; H -1.72 -1.41 -1.28; H -1.90 0.25 -1.84; O 1.40 -1.12 -2.27; O -1.67 0.69 2.41; O -1.15 2.89 0.52; N 3.11 0.30 -0.54; Si -0.03 -0.87 -3.05; Si 3.00 -0.62 0.90; O -0.17 -1.43 3.00; O 0.77 2.68 1.96; Si 2.13 1.85 2.07; O 2.69 -2.18 0.59; Si 1.29 -0.78 3.20; Si 2.84 -0.40 -2.07"}}}, "+3": {"mean_from_its_crystal_eV": {"r²SCAN": 8.2, "r²SCAN+rVV10": 8.05, "PBEsol": 7.77}, "mean_from_the_free_atom_eV": {"r²SCAN": 4.77, "r²SCAN+rVV10": 4.23, "PBEsol": 4.04, "HSE06": 4.97, "DD-PBE0": 4.81}, "r²SCAN_lowest_sites": {"cell 1": {"from_its_crystal_eV": 8.94, "charge_correction_in_that_eV": 1.5, "film's_bonds_changed": {"broken": {"Si–C": 1}, "made": {"C–N": 1}}, "neighbours_Å": "C 2.04, N 2.32, Si 2.36", "guest's_Bader_charge_e": 0.02, "cell's_moment_μB": 0, "atoms_within_3.6_Å_of_the_guest_xyz": "C 1.18 0.98 1.35; N -1.60 -1.17 -1.19; Si 1.91 0.78 -1.14; H 0.80 1.99 1.44; H 2.23 1.06 1.12; O -2.34 -0.56 1.26; O -1.16 1.09 -2.39; Si -2.33 -1.84 0.24; O 1.43 0.52 -2.64; O 0.48 -1.43 2.73; O 3.02 -0.33 -0.80; Si 1.08 0.08 2.95; Si -2.49 0.18 -2.04; N -1.31 -3.00 0.87; O -2.62 2.01 0.77; Si -0.01 0.43 -3.41; O 2.45 2.32 -0.93; Si -3.39 0.59 0.82; Si -1.16 -2.41 -2.34"}, "cell 2": {"from_its_crystal_eV": 7.63, "charge_correction_in_that_eV": 2.69, "film's_bonds_changed": {"broken": {"Si–C": 2}, "made": {"Si–O": 1, "C–C": 1}}, "neighbours_Å": "C 2.04, O 2.26, Si 2.33, Si 2.48, N 2.51", "guest's_Bader_charge_e": -0.15, "cell's_moment_μB": 0, "atoms_within_3.6_Å_of_the_guest_xyz": "C -0.44 0.94 -1.75; O -0.05 -0.99 2.03; Si -0.02 2.32 0.20; Si -0.81 -2.09 1.06; N 0.21 -2.49 -0.24; H 2.54 -1.13 -0.46; O 2.61 1.07 -0.34; C 0.36 2.35 -1.59; O 2.24 0.36 2.19; O 1.24 2.66 1.18; Si 0.54 0.15 -3.15; Si -0.35 -2.53 -1.93; Si -2.35 1.02 -1.94; N -2.48 -1.91 0.75; Si 2.56 1.60 1.19; O -1.84 -1.93 -1.90; Si 1.01 -0.20 3.13; Si 2.18 1.82 -1.74; O -1.41 2.94 0.70; O -3.24 -0.01 -1.07; N 0.63 -1.58 -2.98; Si -3.07 -1.60 -0.87"}, "cell 3": {"from_its_crystal_eV": 8.01, "charge_correction_in_that_eV": 1.84, "film's_bonds_changed": {"broken": {"Si–C": 1}}, "neighbours_Å": "C 2.04, O 2.25, Si 2.27", "guest's_Bader_charge_e": -0.12, "cell's_moment_μB": 2.0, "atoms_within_3.6_Å_of_the_guest_xyz": "C 0.14 -0.58 1.95; O -1.90 1.14 0.39; Si 1.73 -1.10 -0.97; H -0.62 -1.35 2.07; H 1.13 -1.01 2.12; N 2.00 0.25 -2.01; Si -3.09 0.22 -0.33; Si -0.13 0.94 3.01; O 2.99 -1.22 0.02; O 1.27 -2.41 -1.77; O 0.78 2.19 2.46; N -3.05 -0.63 -1.79"}}}}, "charges_with_no_value": {"+2": "In r²SCAN a hole lies in the film, or in a new bond between its anions, in most or all of the cells."}, "doubts": ["Some of these results are doubtful; see the notes after them."], "notes_on_the_results": {"doubts": ["No lower charge than the stablest was tried.", "At charge +3 in cell 3, in r²SCAN, r²SCAN+rVV10, PBEsol, HSE06 and DD-PBE0, a hole lies in the film, or in a new bond between its anions.", "At charge +3 in cell 3, the state in HSE06 and DD-PBE0 has a moment of about 0 μB, but the structure was found with 2.", "At charge +3, the cells' sites rank quite differently in PBEsol, HSE06 and DD-PBE0 than in r²SCAN, so the mean there is probably too high, and its levels unsure."]}, "run_times": ["the guest's starting places, by geometry alone, 3 runs: 14 s each on 4 vCPUs (AMD EPYC 9755).", "relaxations with a learned potential, and not DFT, 30 runs (123 atoms): 5 to 29 s each on one shared H100.", "relaxations at each charge, in r²SCAN at the searches' cutoff, in our DFT code, 3 runs (123 atoms): 114 to 143 s each on one H100.", "relaxations at each charge, in r²SCAN at the searches' cutoff, in our DFT code, 8 runs (123 atoms): 44 to 231 s each on 4 vCPUs (AMD EPYC 9755).", "single points in r²SCAN, then r²SCAN+rVV10, then PBEsol, with the search for lower states, in our DFT code, 15 runs (122 to 123 atoms): 45 to 543 s each on 8 vCPUs (AMD EPYC, AMD EPYC 9755).", "single points in HSE06, then DD-PBE0, with the search for lower states, in our DFT code, 3 runs (122 atoms): 16 to 19 s each on one H200.", "relaxations of the film with the guest taken out, in r²SCAN at the searches' cutoff, in our DFT code, 3 runs (122 atoms): 359 to 400 s each on 4 vCPUs (AMD EPYC 9755).", "single points in HSE06, then DD-PBE0, with the search for lower states, in our DFT code, 12 runs (123 atoms): 16 to 48 s each on one H100.", "single points in r²SCAN, with the search for lower states, in our DFT code (122 atoms): 43 s on 8 vCPUs (AMD EPYC 9755).", "the free atom in r²SCAN, in our DFT code (1 atoms): 26 s on 8 vCPUs (AMD EPYC).", "the free atom in r²SCAN+rVV10, in our DFT code (1 atoms): 33 s on 8 vCPUs (AMD EPYC).", "the free atom in PBEsol, in our DFT code (1 atoms): 16 s on 8 vCPUs (AMD EPYC).", "the free atom in HSE06, in our DFT code (1 atoms): 22 s on 8 vCPUs (AMD EPYC).", "the free atom in DD-PBE0, in our DFT code (1 atoms): 46 s on 8 vCPUs (AMD EPYC 9755).", "the guest's own crystal, relaxed in r²SCAN, in our DFT code (1 atoms): 10 s on 8 vCPUs (AMD EPYC).", "the guest's own crystal, relaxed in r²SCAN+rVV10, in our DFT code (1 atoms): 11 s on 8 vCPUs (AMD EPYC).", "the guest's own crystal, relaxed in PBEsol, in our DFT code (1 atoms): 8 s on 8 vCPUs (AMD EPYC)."]}